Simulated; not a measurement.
{"formula": "K2HgI3Br", "space_group": "Ama2", "property": "electric field gradients and quadrupole couplings", "method": {"name": "r²SCAN+rVV10", "program": "dft", "known_error": "These runs use's own PAW data, which differ from the ground state's."}, "notes": ["The gradients are for atoms at rest. Vzz is the tensor's principal value of largest size. A coupling is the size of eQVzz/h, for the isotope's tabulated quadrupole moment Q (Stone, IAEA, INDC(NDS)-0833, 2021). A site's number counts its element's sites in the structure's order.", "Spin–orbit coupling is left out, which can move the gradients at and beside Hg and I. In our tests it moved some heavy elements' by next to nothing, and Bi's in Bi₂Se₃ by over half.", "We haven't compared a gradient at Hg with measurement, so the known error doesn't cover it.", "The remaining notes are on the crystal's structure and ground state.", "The gap of a halide in r²SCAN+rVV10 is typically 25 to 35% too narrow, by our tests.", "With spin–orbit coupling a gap in r²SCAN+rVV10 is usually too narrow, so it needn't be nearer the real one than the gap without."], "structure": {"cell": {"a": 11.467, "b": 11.538, "c": 8.358}, "sites": [["K", "4a", 0, 0, -0.0009], ["K", "4b", 0.25, 0.1966, 0.5], ["Hg", "4b", 0.25, 0.2795, 0.9956], ["I", "4b", 0.25, 0.4459, 0.2375], ["I", "8c", 0.0477, 0.278, 0.8091], ["Br", "4b", 0.25, 0.0715, 0.1587]], "relaxed_in": "r²SCAN+rVV10", "starting_structure": "a calculated one, made by putting other elements into a structure from the Materials Project or the Crystallography Open Database and relaxing it with the learned potential PET-OMat"}, "values": {"sites": {"K1": {"Vzz_1e21_V_per_m2": -1.07, "asymmetry": 0.53, "isotope": "39K", "quadrupole_coupling_size_MHz": 1.56, "highest_NQR_line_MHz": 0.817}, "K2": {"Vzz_1e21_V_per_m2": -1.11, "asymmetry": 0.03, "isotope": "39K", "quadrupole_coupling_size_MHz": 1.62, "highest_NQR_line_MHz": 0.811}, "Hg": {"Vzz_1e21_V_per_m2": 11.1, "asymmetry": 0.09, "Vzz_axis": "towards a neighbouring Br", "isotope": "201Hg", "quadrupole_coupling_size_MHz": 104, "highest_NQR_line_MHz": 52.1}, "I1": {"Vzz_1e21_V_per_m2": 43.5, "asymmetry": 0.17, "isotope": "127I", "quadrupole_coupling_size_MHz": 724, "highest_NQR_line_MHz": 216}, "I2": {"Vzz_1e21_V_per_m2": 45.3, "asymmetry": 0.17, "isotope": "127I", "quadrupole_coupling_size_MHz": 754, "highest_NQR_line_MHz": 225}, "Br": {"Vzz_1e21_V_per_m2": 21.9, "asymmetry": 0.04, "isotope": "79Br", "quadrupole_coupling_size_MHz": 163, "highest_NQR_line_MHz": 81.6}}}, "ground_state": {"method": "r²SCAN+rVV10", "program": "dft", "energy_above_hull_meV_per_atom": 4, "magnetic_order": "none"}, "notes_on_the_results": {"notes": ["Among the atoms of Hg, Vzz lies along 2 different directions."]}, "run_times": {"this_property": ["r²SCAN+rVV10 single point with electric field gradients (14 atoms, 96 k-points): 57 s on 4 vCPUs (Intel Xeon)."]}}